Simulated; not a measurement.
{"film": "amorphous Ga–Zn oxide (Ga:Zn = 2:1)", "defect": "a proton", "series": "Protons in whole cells of amorphous In–Ga–Zn oxides, from film to film", "method": "Plane-wave PAW DFT in our DFT code, at the one k-point (¼, ¼, ¼) and at the film's own fixed lattice. r²SCAN found the structures, with the middle of a smooth cutoff at 330 eV in the searches and then at 540 eV. HSE06, DD-PBE0 and HISS are single points at those structures, at 510 eV. DD-PBE0 has 1/ε∞ = 0.313 of exact exchange, by the film's calculated ε∞, and HISS is a double range-separated hybrid. An even number of electrons was relaxed without spin, and then tested for a lower magnetic state in r²SCAN, but not in the hybrids. \"HSE06, relaxed\" has each structure converged again in HSE06. The search alone was at the k-point (½, ½, ½). A site is named by the metals about its O in the perfect film. The proton was relaxed from three starts on every O, and from more on the lower ones, with no anneal of the film. The hydride was relaxed in holes throughout the cell, and again about the lowest. A minimum or a hop wasn't kept if its atoms that move over 0.5 Å are 20 or more, and form a chain across the cell, and so join their own images. A glass can relax for good when it's disturbed. So at low or limiting minima the defect was undone and the film relaxed, and any gain of over 0.05 eV was added back there, and at each minimum that is nearer to that film than to the first. That test can miss a gain, so a low site may still owe some of its depth to one. It can also find a gain that a form hadn't taken, which puts that form too high. At −1, H was also searched throughout the cell as a hydroxyl beside two electrons that metals trap, mostly by drawing two metals together as the O between them made way. That search was at (¼, ¼, ¼), and passed over any form whose undoing left the glass itself lower. Each such form has its own correction for images. It had no hops, so how fast it arises is unknown. The table's energies are r²SCAN single points at 540 eV on the search's structures. An O's lowest minimum may also be one that the search for hops came upon, and the low sites were searched hardest. The cell's lowest were relaxed again at 540 eV. A linear fit of ours, of the hybrids' energies to interatomic distances, then picked any further minima of charge +1 that a hybrid might put under the lowest, and up to three of those were converged too. One was passed over if it lay in another relaxed film, or if its own or a neighbour's undoing showed a gain in r²SCAN, or by that fit one of over half its depth in a hybrid. No value is the fit's. A formation energy has the Fermi level at the same method's conduction edge, with the atoms at rest, counts O from ½O₂ and H from ½H₂, and has Kumagai and Oba's correction for a charge's images, as the mean over the cell's converged structures at that charge. The level is the Fermi level at which the lowest forms that were found at the two charges tie, wherever they lie in the cell. It's counted from that edge, so one in the gap is negative. Lengths, charges and harmonic wavenumbers are r²SCAN's. In, Ga and Zn count as bonded to O within 2.65, 2.35 and 2.5 Å, and to H within 2.45, 2.2 and 2.25. A bond to O is broken or made if it passes that by 0.15 Å on both sides.", "film's_making": "The film is modelled by 8 cubic, periodic and stoichiometric cells of 168 atoms, with no surface and no hydrogen of their own. A learned potential cooled each from a melt, at 10 K/ps from 1,900 to 700 K, at no pressure. r²SCAN relaxed the cells to zero pressure, though a cube keeps a shear stress of about 1 GPa, and aged them: it put a vacancy (neutral, and +2) or a proton at each O, or a hydride beside each metal atom, relaxed, undid that and relaxed again, and kept any form that was over 0.04 eV lower with no O–O or metal–metal bond. A wider search can still find lower ones. A sputtered or ALD film isn't made so, and its structure may differ.", "known_errors": "In six cells of different compositions, r²SCAN's search for the proton went on with more starts at every O and about 70% more hops, which lowered the lowest site in one, by 0.06 eV. An anneal by a learned potential, of 32 ps at up to 900 K, then led to a deeper site in two, by 0.12 and 0.18 eV (9 and 15% of the long-range barrier), or in all six, by up to 0.5, if changes that span the cell count. None of those cells was of lowered density. Some of a site's depth in a hybrid may be a gain of the film's that r²SCAN lacks. The remaining tests were of defects at single sites in such films. Forms in five compositions were relaxed again in cells eight times as large, in r²SCAN at the lower cutoff and with no new search. Some bare vacancies then gave their electrons to the band, and fell by 0.4 to 1.5 eV (30% of r²SCAN's gap or more), so the small cell can hold forms that a film wouldn't. They were all three neutral ones whose filled level lay within 0.3 eV of the conduction edge, three of 13 from there to 0.7, and seven of nine at +1 within 0.6, but none of 13 deeper forms. With electrons kept at the defect, 39 levels moved by 0.05 eV (root mean square; 4% of that gap), and 81 formation energies by 0.06, but 20 others, in which more than five atoms move over 0.5 Å, by 0.18 (15%). At the same structures, 16 r²SCAN levels differed in VASP by 0.04 eV, and 40 formation energies by 0.07 (root mean squares; 3 and 5% of the gap). From each method's conduction edge, 29 levels lay on average 0.57 eV higher in r²SCAN than in the RPA with G₀W₀'s edge, and 0.40 higher in HSE06 (19 and 14% of G₀W₀'s gap). DD-PBE0's and HISS's differed from the RPA's by 2 and 5% of it (root mean squares), though their gaps are 17% wider. Those tests were made before the hydroxyl was searched at −1. With about twice the starts its energy stayed within 0.05 eV at 17 of 24 sites, fell at six, by up to 0.3 eV (about 25% of r²SCAN's gap), and rose at one, by 0.4. A site then also starts from the whole cell's other minima, which lowered about one in eight, by a median of 0.3 eV and up to 1.2. Others may be missed by as much. In cells eight times as large, 20 forms with two electrons trapped beside one H were relaxed again too. Five of the nine whose filled level lay over r²SCAN's conduction edge or within 0.3 eV of it gave them to the band, but none of 11 deeper ones. With their electrons kept, their levels moved by 0.05 eV (root mean square; 3% of r²SCAN's gap). With the hydroxyl, 13 r²SCAN levels differed in VASP by 0.02 eV (2% of the gap), and 11 lay on average 0.57 eV over the RPA's, HSE06's 0.36 over, DD-PBE0's 0.04 under and HISS's 0.06 over (19, 12, 1 and 2% of G₀W₀'s gap). The correction for images puts its whole charge at the H, which by a model of two point charges lowers its level by about 0.02 eV.", "lab_check": "We found no measured thermodynamic level or formation energy of this defect in an amorphous film, so those and their trends with composition are unchecked. r²SCAN and HSE06 make H a shallow donor in crystalline ZnO, In₂O₃ and β-Ga₂O₃, as H or muonium is observed to be, while DD-PBE0 and HISS put its (+1/−1) level 0.3 eV under β-Ga₂O₃'s conduction edge. In dense amorphous InGaZnO₄ each method makes the lowest H⁺ stabler than the lowest H⁻ up to the conduction edge, in all eight cells, and in HSE06 no neutral atom was stable at any of 58 sites, as measured carriers and muons imply. A hydroxyl beside two trapped electrons, which was searched after that check, is stabler than the cell's lowest H⁺ at the edge in one of them in DD-PBE0 and HISS, and in none in r²SCAN or HSE06. With no bar set, H⁻'s filled level there (at the 50 or so sites where it stood out from the valence band) was on average 27% shallower in HSE06 than a measured state that grows with H but may be OH's, and 3 to 6% deeper in HISS and DD-PBE0. Five of hydrogen's harmonic wavenumbers in crystalline ZnO and In₂O₃ were 5.3% from measured ones in r²SCAN (root mean square, with the stretches' anharmonicity taken out), which just misses our bar of 5%. HSE06's gap of amorphous InGaZnO₄ is 21% under measured ones, and DD-PBE0's and HISS's are 8 to 9% over.", "cell": {"name": "cell 1", "atoms": "Ga48 Zn24 O96", "side_Å": 12.83, "film's_density_g/cm³": 5.08, "defects_per_cm³": "5e+20"}, "table_in_r²SCAN": {"columns": "the O and its metals; and at its lowest minimum, H's distances to that O and to the next in Å, the furthest move of an atom of the film in Å, and the energy. Energies are in eV, over the table's lowest.", "rows": ["72 Ga3 0.977 2.09 0.7 1.41", "73 Ga2Zn 0.979 1.76 0.8 0.74", "75 Ga2Zn 0.978 2.31 2.2 0.95", "76 Ga2Zn 0.970 2.27 0.7 0.99", "77 Ga2Zn 0.971 2.40 0.7 1.15", "78 Ga3 0.969 2.15 0.9 0.24", "79 Ga3 1.017 1.67 0.4 1.27", "80 Ga2Zn 0.989 1.73 0.7 0.30", "81 Ga2Zn2 0.984 1.84 1.2 0.69", "82 GaZn2 0.967 2.25 0.2 0.86", "83 GaZn2 0.975 2.14 1.9 0.43", "84 Ga3 0.983 1.77 0.4 1.07", "85 Ga3 0.982 2.16 0.2 1.22", "86 Ga3 0.986 2.05 0.8 1.47", "87 Ga2Zn 1.012 1.71 0.5 1.03", "88 Ga2Zn 1.006 1.65 0.3 0.99", "89 Ga2 0.974 2.38 0.3 0.64", "90 Ga2Zn 0.969 2.55 0.2 0.21", "91 Ga2Zn 1.019 1.65 0.3 1.22", "92 Ga2Zn 0.998 1.86 0.4 0.50", "93 Ga2Zn 1.006 1.62 1.2 0.33", "94 Ga2Zn2 1.006 1.58 1.2 0.53", "95 Ga3 0.976 2.11 0.3 1.12", "96 Ga2Zn 0.971 2.43 0.3 1.06", "97 GaZn2 0.969 2.50 0.3 0.19", "98 Ga2Zn 0.977 1.97 0.3 0.43", "99 GaZn3 1.039 1.52 0.8 0.41", "100 Ga2Zn2 0.998 1.68 0.4 0.62", "101 Ga2Zn 0.975 2.38 0.3 0.78", "102 Ga2Zn 0.983 1.67 1.3 2.01", "103 Ga3 0.978 2.33 0.3 1.32", "104 Ga2Zn2 0.998 1.70 0.5 0.71", "105 Ga2Zn2 0.984 1.68 0.5 1.59", "106 Ga2Zn 0.985 2.30 0.5 0.90", "107 Ga2Zn 1.010 1.55 0.5 0.50", "108 Ga2Zn 0.968 2.19 1.2 0.20", "109 Ga3 0.969 2.80 0.9 0.75", "110 Ga2Zn 0.989 1.91 0.3 1.25", "111 Ga2Zn 0.971 2.29 1.5 0.16", "112 Ga2Zn 0.977 2.15 0.5 0.26", "113 Ga2Zn 0.968 2.61 0.2 0.45", "114 Ga3 0.987 2.01 0.3 1.02", "115 Ga2Zn2 1.042 1.45 0.5 0.64", "116 Ga3 0.993 1.95 0.5 0.80", "117 GaZn3 0.979 2.20 1.8 0.21", "118 GaZn2 0.976 2.24 0.3 0.02", "119 GaZn2 1.000 1.59 0.8 0.35", "120 Ga2Zn 1.009 1.60 0.9 0.48", "121 GaZn2 0.993 1.80 0.9 0.47", "122 Ga2Zn 1.009 1.65 0.9 0.54", "123 Ga2Zn 0.974 1.83 1.3 0.63", "124 Ga3 0.972 2.67 0.8 1.50", "125 GaZn2 0.984 1.81 0.2 0.11", "126 Ga2Zn2 0.982 1.85 0.5 0.78", "127 Ga2Zn 1.070 1.41 0.5 0.41", "128 Ga2Zn2 0.983 2.06 2.0 0.40", "129 Ga2Zn 0.970 2.28 0.7 0.93", "130 GaZn3 0.976 2.00 0.9 0.27", "131 Ga2Zn 1.018 1.54 1.1 0.78", "132 GaZn2 0.982 2.10 0.3 0.30", "133 Ga2Zn2 0.975 2.10 1.5 0.33", "134 Ga3 0.985 1.94 1.3 0.80", "135 Ga3 0.985 2.07 0.3 0.28", "136 Ga3 0.981 1.88 0.5 0.61", "137 GaZn2 0.975 1.95 0.3 0.24", "138 GaZn2 1.037 1.47 0.5 0.60", "139 Ga2Zn 0.984 2.15 1.0 1.21", "140 Ga3 0.978 2.35 0.5 1.68", "141 Ga3 0.992 1.90 0.5 0.44", "142 Ga2Zn 1.010 1.58 1.5 1.09", "143 Ga3Zn 1.021 1.48 0.4 0.70", "144 Ga3 0.985 1.81 0.8 0.99", "145 Ga3 0.982 1.95 0.9 0.51", "146 GaZn3 0.979 2.10 0.6 0.71", "147 Ga2Zn 1.004 1.64 1.1 0.23", "148 Ga2Zn 0.976 2.51 1.2 1.03", "149 Ga3 1.005 1.57 0.6 0.65", "150 Ga2Zn 0.986 2.23 0.3 0.74", "151 Ga3 0.977 2.00 1.2 1.25", "152 Ga2Zn 0.967 2.72 0.7 0.42", "153 Ga2Zn2 0.995 1.85 0.9 1.90", "154 Ga2Zn2 0.973 2.61 1.1 1.05", "155 Ga2Zn 0.980 1.87 1.1 0.70", "156 GaZn2 0.970 2.12 1.6 0.46", "157 Ga3 0.978 2.07 1.3 0.76", "158 Ga2Zn 0.972 1.80 0.8 0.58", "159 Ga2Zn2 0.964 2.71 1.2 0.00", "160 Ga3 0.975 2.22 0.4 0.30", "161 Ga2Zn 0.980 2.07 0.3 1.08", "162 Ga2Zn 0.971 2.37 0.8 0.68", "163 Ga3 0.992 1.73 0.5 0.86", "164 Ga2Zn 1.022 1.55 0.6 1.00", "165 Ga2Zn 0.993 1.83 0.4 0.22", "166 Ga2Zn 0.994 1.74 1.1 0.70", "167 Ga2Zn 0.974 2.38 0.3 0.88"], "mean_eV": 0.73, "standard_deviation_eV": 0.42, "mean_by_metals_eV": {"GaZn2": "0.36 at 11 sites", "GaZn3": "0.40 at 4 sites", "Ga2Zn": "0.73 at 42 sites", "Ga2Zn2": "0.77 at 12 sites", "Ga3": "0.93 at 24 sites"}}, "O_on_which_no_minimum_was_kept": {"Ga3": 1}, "cell's_gap_eV": {"r²SCAN": 2.09, "HSE06": 3.31, "DD-PBE0": 4.66, "HISS": 4.27, "HSE06, relaxed": 3.34}, "lowest_at_charge_+1": [{"site": "O 159 (Ga2Zn2)", "its_metals_in_the_perfect_film_(and_how_many_O_each_has)": "Ga at 1.83 Å (4 O), Zn at 2.01 Å (4 O), Zn at 2.06 Å (5 O), Ga at 2.19 Å (5 O)", "hydrogen_is": "a hydroxyl", "hydrogen": [{"nearest_O_Å": 0.964, "next_O_Å": 2.71, "between_those_O_Å": 2.97, "nearest_O's_metals": "Ga at 1.86 Å (4 O), Zn at 2.05 Å (5 O)", "Bader_charge_e": 0.58}], "H's_wavenumbers_cm⁻¹": [3794, 922, 568], "film's_change": {"furthest_move": "O by 1.24 Å", "move_over_0.5_Å": "3 O", "bonds_broken": "1 Ga–O and 3 Zn–O", "bonds_made": "1 Ga–O and 2 Zn–O"}, "atoms_within_3.5_Å_xyz": "H 0.00 0.00 0.00; O 0.10 -0.95 -0.08; Ga 1.81 -1.42 -0.64; Zn -0.74 -1.79 1.60; O -0.70 -0.01 2.62; O -2.45 -0.99 0.89; O 2.95 -0.08 -0.17; O -2.07 -0.02 -2.11; Ga -2.51 -1.36 -0.88; O 1.93 -0.82 2.31; Ga -2.40 0.36 2.13; O 1.56 -1.88 -2.39; Ga 0.89 0.33 3.34; Ga 3.06 0.62 1.56", "formation_energy_eV": {"r²SCAN": -0.42, "HSE06": -0.23, "DD-PBE0": 0.21, "HISS": -0.11, "HSE06, relaxed": -0.21}}, {"site": "O 118 (GaZn2)", "its_metals_in_the_perfect_film_(and_how_many_O_each_has)": "Ga at 1.82 Å (4 O), Zn at 1.88 Å (5 O), Zn at 1.94 Å (4 O)", "hydrogen_is": "a hydroxyl", "hydrogen": [{"nearest_O_Å": 0.976, "next_O_Å": 2.24, "between_those_O_Å": 3.15, "nearest_O's_metals": "Ga at 1.92 Å (4 O), Zn at 2.06 Å (5 O), Zn at 2.20 Å (4 O)", "Bader_charge_e": 0.61}], "H's_wavenumbers_cm⁻¹": [3567, 944, 827], "film's_change": {"furthest_move": "Zn by 0.28 Å"}, "atoms_within_3.5_Å_xyz": "H 0.00 0.00 0.00; O 0.12 0.10 0.96; O -0.52 -1.11 -1.88; Ga -0.50 -1.47 1.87; Zn -1.60 1.39 1.44; Zn 1.95 0.91 1.45; O 1.96 0.26 -2.09; Zn 2.55 -1.14 -0.91; O -1.13 -2.64 0.64; O -0.91 2.80 0.33; Ga -0.27 -2.79 -1.11; O -2.85 -0.04 1.01; O 1.44 -2.74 -0.22; Ga 0.50 -0.21 -3.14; O 2.87 -0.97 1.00; O 2.58 2.22 0.03; O -2.78 0.25 -2.05", "formation_energy_eV": {"r²SCAN": -0.4, "HSE06": -0.1, "DD-PBE0": 0.47, "HISS": 0.36, "HSE06, relaxed": -0.08}}], "lowest_H⁻_at_charge_−1,_from_168_starts": [{"hydrogen_is": "H on metal", "hydrogen": [{"nearest_O_Å": 2.799, "its_metals": "Ga at 1.55 Å (3 O)", "Bader_charge_e": -0.37}], "H's_wavenumbers_cm⁻¹": [1960, 640, 518], "film's_change": {"furthest_move": "Ga by 1.33 Å", "move_over_0.5_Å": "1 Ga and 1 Zn", "bonds_broken": "1 Ga–O and 1 Zn–O", "bonds_made": "2 Zn–O"}, "atoms_within_3.5_Å_xyz": "H 0.00 0.00 0.00; Ga 0.53 -1.41 0.36; O 2.04 -1.20 1.50; O 0.47 1.91 -2.07; O -0.85 -2.64 0.82; O 1.10 -2.56 -0.98; Zn -1.17 1.06 -2.53; O -2.78 -1.07 -0.41; O -1.25 -0.81 -2.97; Zn 0.34 -1.98 -2.69; Ga 1.16 3.08 -0.82; O -2.62 2.04 0.84; O 2.49 2.37 0.28; Ga -3.37 0.70 -0.20", "formation_energy_eV": {"r²SCAN": 0.21, "HSE06": -0.03, "DD-PBE0": -0.59, "HISS": -0.42, "HSE06, relaxed": -0.06}}, {"hydrogen_is": "H on metal", "hydrogen": [{"nearest_O_Å": 2.501, "its_metals": "Ga at 1.68 Å (4 O), Zn at 1.94 Å (4 O)", "Bader_charge_e": -0.48}], "H's_wavenumbers_cm⁻¹": [1510, 940, 699], "film's_change": {"furthest_move": "O by 1.55 Å", "move_over_0.5_Å": "3 O", "bonds_broken": "1 Zn–O", "bonds_made": "1 Ga–O and 1 Zn–O"}, "atoms_within_3.5_Å_xyz": "H 0.00 0.00 0.00; Ga 1.02 -0.99 -0.88; Zn -0.12 -0.83 1.75; O 1.35 -1.96 0.77; O -0.25 -1.68 -1.97; O 0.48 0.99 2.38; O 2.24 0.24 -1.62; O -1.22 2.69 0.31; Ga 0.40 2.60 1.38; O -1.59 -2.11 1.59; O 1.10 2.96 -0.37; Ga -1.97 -1.24 -2.25; Ga 2.45 2.05 -1.28; O 3.11 0.38 1.43; O -2.32 0.51 -2.53", "formation_energy_eV": {"r²SCAN": 0.35, "HSE06": 0.14, "DD-PBE0": -0.47, "HISS": -0.31, "HSE06, relaxed": 0.11}}], "level_(+1/−1)_with_H⁻_alone_at_−1,_from_the_conduction_edge_eV": {"r²SCAN": 0.31, "HSE06": 0.1, "DD-PBE0": -0.4, "HISS": -0.16, "HSE06, relaxed": 0.07}, "methods_agree_on_its_sign": false, "lowest_hydroxyls_beside_two_trapped_electrons_at_charge_−1,_from_354_starts": [{"hydrogen_is": "a hydroxyl", "hydrogen": [{"nearest_O_Å": 0.968, "next_O_Å": 2.5, "between_those_O_Å": 3.46, "nearest_O's_metals": "Ga at 1.93 Å (3 O), Zn at 2.03 Å (4 O)", "Bader_charge_e": 0.57}], "trapped_electrons": {"of_the_highest_filled_level": "Ga with 3 O has 24% (and gains 0.70 e), Zn with 3 O has 20% (and gains 0.44 e)", "closest_of_those_metals": "Ga–Zn at 2.38 Å, against 3.03 in the perfect film"}, "H's_wavenumbers_cm⁻¹": [3707, 1028, 496], "film's_change": {"furthest_move": "O by 3.00 Å", "move_over_0.5_Å": "1 O, 1 Ga and 2 Zn", "bonds_broken": "2 Ga–O and 4 Zn–O", "bonds_made": "1 Ga–O and 2 Zn–O"}, "atoms_within_3.5_Å_xyz": "H 0.00 0.00 0.00; O -0.75 -0.57 -0.20; Ga -0.30 -2.24 0.66; Zn -1.62 0.13 -1.90; O 1.77 1.76 0.19; O 1.35 -1.63 1.39; O -0.31 1.45 -2.19; Ga 0.48 2.53 -0.93; O -0.72 3.01 0.40; O 3.09 -0.61 -1.07; O 0.08 -3.31 -0.89", "formation_energy_eV": {"r²SCAN": 0.32, "HSE06": -0.05, "DD-PBE0": -0.61, "HISS": -0.47, "HSE06, relaxed": -0.08}, "notes": ["The film doesn't go back once this form is undone, but in r²SCAN stays 1.59 eV over where it began, which could hide a gain of its own."]}, {"hydrogen_is": "a hydroxyl", "hydrogen": [{"nearest_O_Å": 0.971, "next_O_Å": 2.18, "between_those_O_Å": 3.06, "nearest_O's_metals": "Ga at 1.88 Å (5 O), Zn at 2.01 Å (5 O)", "Bader_charge_e": 0.6}], "trapped_electrons": {"of_the_highest_filled_level": "Ga with 3 O has 25% (and gains 0.78 e), Ga with 3 O has 14% (and gains 0.41 e)", "closest_of_those_metals": "Ga–Ga at 2.44 Å, against 5.46 in the perfect film"}, "H's_wavenumbers_cm⁻¹": [3627, 1014, 719], "film's_change": {"furthest_move": "Ga by 2.25 Å", "move_over_0.5_Å": "2 Ga and 1 Zn", "bonds_broken": "4 Ga–O and 2 Zn–O", "bonds_made": "2 Ga–O and 1 Zn–O"}, "atoms_within_3.5_Å_xyz": "H 0.00 0.00 0.00; O -0.24 -0.66 0.68; O -0.35 1.93 -0.96; O 2.23 -0.28 -0.03; Ga 1.29 -1.71 1.01; Zn -1.33 0.35 2.04; Zn -1.79 0.86 -1.88; O -2.87 0.19 0.63; O 0.84 -0.31 -2.82; O -2.16 -1.14 -1.84; Ga 2.82 1.28 0.70; Ga 2.54 -0.22 -1.90; O -0.81 2.42 1.99; Ga -1.03 3.13 0.26; Ga -3.02 -1.46 -0.25; O 1.99 1.56 2.36", "formation_energy_eV": {"r²SCAN": 0.41, "HSE06": 0.17, "DD-PBE0": -0.35, "HISS": -0.12, "HSE06, relaxed": 0.15}, "notes": ["The film doesn't go back once this form is undone, but in r²SCAN stays 1.30 eV over where it began, which could hide a gain of its own."]}, {"hydrogen_is": "a hydroxyl", "hydrogen": [{"nearest_O_Å": 1.002, "next_O_Å": 1.57, "between_those_O_Å": 2.52, "nearest_O's_metals": "Ga at 1.88 Å (4 O), Ga at 1.88 Å (4 O)", "Bader_charge_e": 0.65}], "trapped_electrons": {"of_the_highest_filled_level": "Ga with 3 O has 23% (and gains 0.85 e), Zn with 3 O has 17% (and gains 0.35 e)", "closest_of_those_metals": "Ga–Zn at 2.40 Å, against 2.84 in the perfect film"}, "H's_wavenumbers_cm⁻¹": [2946, 1268, 882], "film's_change": {"furthest_move": "O by 2.07 Å", "move_over_0.5_Å": "11 O, 2 Ga and 2 Zn", "bonds_broken": "3 Ga–O and 5 Zn–O", "bonds_made": "2 Ga–O and 4 Zn–O"}, "atoms_within_3.5_Å_xyz": "H 0.00 0.00 0.00; O -0.62 0.79 0.04; O 0.94 -1.08 -0.64; Ga -0.23 1.94 -1.40; Ga -1.77 0.91 1.52; Ga -0.39 -1.82 -1.81; Ga 2.31 -0.02 -1.47; O 1.50 1.58 -1.87; O -1.89 -0.77 -2.10; Ga 1.33 -2.73 0.34; O -1.03 0.37 3.04; O 0.27 -0.98 -3.33", "formation_energy_eV": {"r²SCAN": 0.4, "HSE06": 0.04, "DD-PBE0": -0.56, "HISS": -0.43, "HSE06, relaxed": 0.01}, "notes": ["The film doesn't go back once this form is undone, but in r²SCAN stays 0.21 eV over where it began, which could hide a gain of its own."]}], "that_level_with_the_lower_of_H⁻_and_a_hydroxyl_beside_two_trapped_electrons_eV": {"r²SCAN": 0.31, "HSE06": 0.09, "DD-PBE0": -0.41, "HISS": -0.18, "HSE06, relaxed": 0.06}, "methods_agree_on_that_one's_sign": false, "notes": ["The defect was undone at 62 minima of charge +1, and the film gained under 0.05 eV at each."], "run_times": ["rough r²SCAN relaxations of a search, in our DFT code, 36 runs (169 atoms): 258 to 693 s each on 8 vCPUs (AMD EPYC, Intel Xeon).", "rough r²SCAN relaxations of a search, in our DFT code, 40 runs (168 to 169 atoms): 7 to 58 s each on one H200.", "r²SCAN single points at the search's sites, with the search for lower states, in our DFT code, 4 runs (169 atoms): 68 to 75 s each on one H200.", "r²SCAN relaxation and single point, in our DFT code, 7 runs (168 to 169 atoms): 11 to 13 s each on one H200.", "single points in HSE06, DD-PBE0, HISS, with the search for lower states, in our DFT code, 16 runs (168 to 169 atoms): 35 to 62 s each on one H200.", "HSE06 relaxation and single point, in our DFT code, 7 runs (168 to 169 atoms): 18 to 32 s each on one H200.", "single points in r²SCAN, HSE06, DD-PBE0, HISS, with the search for lower states, in our DFT code (168 atoms): 130 s on one H200.", "single points in HSE06, with the search for lower states, in our DFT code (168 atoms): 34 s on one H200.", "the whole cell's rough r²SCAN force constants, by finite differences, in our DFT code, 13 runs (169 atoms): 105 to 129 s each on one H200.", "r²SCAN saddle search and single point, in our DFT code, 9 runs (169 atoms): 12 to 19 s each on one H200.", "HSE06 saddle search and single point, in our DFT code, 9 runs (169 atoms): 22 to 28 s each on one H200.", "the molecule H₂ in each method, in our DFT code (2 atoms): 56 s on one H200.", "r²SCAN saddle search and single point, in our DFT code, 15 runs (169 atoms): 170 to 430 s each on 8 vCPUs (AMD EPYC, Intel Xeon).", "single points in HSE06, DD-PBE0, HISS, with the search for lower states, in our DFT code, 16 runs (169 atoms): 39 to 70 s each on one H100.", "HSE06 saddle search and single point, in our DFT code, 15 runs (169 atoms): 24 to 33 s each on one H100.", "the whole cell's rough r²SCAN force constants, by finite differences, in our DFT code, 15 runs (169 atoms): 121 to 158 s each on one H100.", "r²SCAN relaxation and single point, in our DFT code, 7 runs (168 to 169 atoms): 147 to 231 s each on 8 vCPUs (AMD EPYC, Intel Xeon).", "HSE06 relaxation and single point, in our DFT code (169 atoms): 29 s on one H100.", "r²SCAN force constants by finite differences, in our DFT code, 6 runs (169 atoms): 9 to 17 s each on one H200.", "rough r²SCAN relaxations of a search, in our DFT code, 94 runs (168 to 169 atoms): 133 to 2,554 s each on 4 vCPUs (AMD EPYC, Intel Xeon).", "single points in HSE06, DD-PBE0, HISS, with the search for lower states, in our DFT code, 3 runs (169 atoms): 1,428 to 1,665 s each on 16 vCPUs (AMD EPYC 9755).", "HSE06 relaxation and single point, in our DFT code, 3 runs (169 atoms): 734 to 993 s each on 16 vCPUs (AMD EPYC 9755).", "r²SCAN force constants by finite differences, in our DFT code, 3 runs (169 atoms): 370 to 593 s each on 8 vCPUs (AMD EPYC, Intel Xeon)."]}